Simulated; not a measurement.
{"material": "amorphous SiO₂/largely crystalline HfO₂ with an oxide layer of 75% Ca and 25% P", "family": "dipole layers between amorphous silica and largely crystalline hafnia", "design": {"dopant": "P", "codopant": "Ca", "share": 75}, "added_cations_1e14_per_cm2": {"Ca": 5.44, "P": 1.81}, "method": "Learned potentials made this structure. NEP89 quenched the two films, and PET-MAD relaxed them, and then, with every mass set to 25 u, melted the middle of the stack at 5000 K, held it at 3200 K for 4.5 ps, cooled it to 1400 K in 9 ps and then to 100 K, and relaxed it. r²SCAN at 500 eV (PAW, Γ point, dipole correction) then relaxed it for up to 12 steps, towards 0.12 eV/Å. Atoms tagged 0 stayed where the potentials put them, and those tagged 2 moved as one body. The undoped stacks' and crystalline oxides' values were calculated beforehand in the DFT code, with the same PAW files. A threshold shift is the vacuum step of a blank, which is the same stack with a layer of HfO₂, less this stack's. In trials with P alone, no chain of bonds joined the silica to the hafnia in 3 of 16 cells. The shift of such a cell is that of two separate faces with the oxide between them, and not of a bonded gate stack.", "check_against_measurements": "This method missed its check: for six elements, differences between mean shifts were 0.32 V off, where 0.25 was allowed and predicting no change gives 0.44. That supports a large change's direction, and not its size. The other quantities are unchecked. No measured shift was compared for Ca. No measured shift was compared for P.", "limits": "There is no silicon channel, gate metal or fixed charge, and the layer was put at the interface by hand. The potentials have no explicit long-range electrostatics. PET-MAD's energies favour large dipoles more than r²SCAN's do, so it probably exaggerates differences between layers. The slab's free faces can set its gap. The melt's height is fixed by an assumed volume for each oxide, which the added thickness mostly repeats.", "note": "This is one small glass. Its step scatters from glass to glass by 0.6 to 1.2 V, depending on the layer, so only the mean of many is a prediction. A state's shares are as the DFT code divides it among the atoms, and another division would give other shares.", "zero_of_the_shifts": "The blank only adds HfO₂ to HfO₂, which should shift nothing, yet its vacuum step lies 0.26 ± 0.05 V from that of the stack with no layer, for an unknown cause. So the zero of these shifts is unsure by about that much, and those from the blank were mostly more negative than the measured ones.", "threshold_shift_of_all_cells_V": {"mean": -0.69, "standard_error": 0.088, "cells": 128, "mean_from_the_stack_with_no_layer": -0.425}, "r2SCAN": {"vacuum_step_hafnia_less_silica_eV": -1.393, "slab_gap_eV": 4.346, "highest_filled_state_shares": {"O": 0.93, "Si": 0.04, "Hf": 0.01, "Ca": 0.02, "P": 0.0}, "lowest_empty_state_shares": {"O": 0.41, "Si": 0.0, "Hf": 0.58, "Ca": 0.01, "P": 0.0}, "threshold_shift_V": -0.2, "largest_force_left_eV_per_angstrom": 0.115, "dopants": {"Ca": {"effective_coordination_number": 4.9, "oxygen_bond_angstrom": 2.348, "share_of_its_oxygens_on_Si": 0.27, "share_of_its_oxygens_on_Hf": 0.59}, "P": {"effective_coordination_number": 3.9, "oxygen_bond_angstrom": 1.542, "share_of_its_oxygens_on_Si": 0.0, "share_of_its_oxygens_on_Hf": 0.62}}, "Si_O_Si_bridges": 46, "oxygens_on_one_Si": 4, "O_O_bonds": 0}, "structure_from_the_learned_potentials": {"cell_angstrom": [10.5, 10.5, 29.0], "elements": "O O O Si O Si O Si O O O Si Si O Si O Si O O Si O O O Si Si O O O Si Si O Si O Si O Si O Si O Si O O Si O Si O O O O Si O O O O O O O O O O Si O Si O Si O O O O O Si O O O O O Hf O Hf Hf Hf Hf O O O O Hf O O Hf O O Hf O O Hf O O Hf O O O Hf O O O O Hf O Hf Hf O O O Hf O Hf O Hf O Hf O O Hf O O O O O O O O O O Hf Hf O Hf O Hf O O Hf O Ca O Ca P O P O Ca O Ca O O O Ca O O O Ca O", "tags": "0001011001011100000101101101110001101010100110110100101011000011010100011111211122112121222222122211211121212212221112121112222121121121221221121111111111111111111", "positions_angstrom": [[5.747, 2.725, 7.659], [1.735, 3.892, 5.69], [0.318, 4.396, 7.837], [6.186, 3.141, 9.172], [6.294, 5.914, 7.519], [3.547, 4.509, 10.488], [0.278, 4.11, 10.295], [0.259, 4.372, 6.21], [9.318, 0.576, 5.429], [8.52, 5.707, 12.23], [5.131, 6.697, 5.423], [9.862, 8.795, 11.46], [1.043, 4.944, 9.133], [2.587, 4.521, 9.186], [8.843, 1.992, 6.089], [10.344, 5.91, 5.806], [7.461, 5.685, 8.621], [9.013, 8.357, 6.069], [1.593, 8.544, 7.793], [6.785, 8.946, 11.024], [6.5, 4.325, 5.468], [5.73, 8.915, 9.77], [9.976, 10.223, 12.251], [5.953, 2.95, 6.07], [1.544, 8.06, 9.342], [6.49, 7.734, 12.067], [3.918, 0.04, 8.656], [0.618, 4.967, 12.64], [9.888, 5.993, 13.049], [4.286, 8.949, 9.015], [9.634, 3.344, 5.599], [9.035, 6.769, 6.271], [1.346, 0.962, 8.461], [9.755, 1.218, 11.636], [6.588, 1.897, 10.121], [6.416, 5.857, 5.89], [0.488, 8.814, 10.305], [2.049, 9.017, 6.31], [8.324, 1.801, 12.113], [10.226, 0.905, 8.492], [7.126, 6.295, 10.082], [4.352, 7.884, 7.762], [3.193, 3.701, 6.418], [1.005, 6.538, 9.338], [7.028, 6.2, 11.73], [0.735, 9.336, 5.453], [3.034, 8.402, 9.919], [6.008, 5.304, 12.534], [9.304, 1.963, 7.658], [6.77, 1.467, 11.691], [8.743, 6.346, 7.843], [9.842, 10.011, 7.765], [9.859, 5.896, 14.642], [4.4, 3.028, 5.505], [8.399, 8.758, 10.729], [3.531, 5.275, 6.899], [4.941, 3.844, 9.971], [5.79, 2.145, 12.752], [7.236, 1.981, 5.754], [2.794, 10.474, 6.418], [9.833, 9.723, 6.165], [7.792, 6.409, 5.315], [0.968, 3.705, 11.69], [3.584, 5.878, 11.238], [3.943, 6.858, 6.526], [9.789, 1.069, 10.031], [7.516, 4.09, 8.938], [10.176, 7.611, 12.59], [2.828, 7.73, 5.712], [3.059, 2.506, 7.541], [2.815, 0.906, 7.77], [6.567, 10.357, 11.759], [9.331, 0.284, 19.841], [2.231, 8.183, 19.971], [4.455, 0.122, 18.499], [0.58, 8.197, 17.894], [0.49, 5.637, 23.254], [3.72, 3.082, 18.01], [0.436, 1.357, 16.048], [0.43, 1.534, 19.512], [2.241, 8.302, 22.15], [7.489, 5.638, 23.254], [0.662, 2.655, 17.734], [2.1, 2.889, 20.024], [7.491, 6.89, 21.671], [2.014, 2.223, 15.148], [9.239, 8.301, 22.153], [5.756, 2.505, 19.892], [7.488, 4.166, 21.867], [5.737, 3.05, 22.156], [0.489, 9.416, 21.867], [9.238, 4.49, 23.682], [7.491, 0.386, 23.26], [7.487, 1.64, 21.679], [6.257, 9.418, 16.108], [0.49, 0.385, 23.261], [5.744, 9.738, 23.682], [2.24, 4.488, 23.684], [1.799, 4.259, 18.364], [2.181, 0.412, 19.534], [7.492, 9.419, 21.863], [5.611, 8.187, 19.978], [7.694, 1.64, 19.62], [9.317, 2.801, 20.044], [5.734, 1.682, 23.633], [7.608, 2.711, 17.937], [2.238, 6.93, 23.622], [0.562, 6.904, 19.523], [5.739, 6.933, 23.624], [3.988, 5.638, 23.252], [5.994, 3.875, 17.679], [3.986, 4.165, 21.864], [9.237, 9.737, 23.685], [9.241, 1.68, 23.633], [2.317, 9.381, 18.228], [9.407, 8.045, 19.932], [3.416, 3.386, 15.848], [2.237, 1.678, 23.635], [9.235, 9.362, 18.431], [5.737, 4.492, 23.678], [3.848, 1.734, 19.523], [7.596, 8.0, 17.573], [2.347, 5.699, 19.631], [2.237, 3.048, 22.159], [0.489, 6.889, 21.669], [3.99, 6.89, 21.669], [2.242, 9.736, 23.68], [5.39, 2.67, 16.083], [9.242, 6.931, 23.626], [8.787, 9.65, 16.257], [0.846, 10.188, 14.829], [0.489, 1.638, 21.677], [2.423, 4.888, 16.621], [3.934, 8.034, 17.961], [9.237, 3.05, 22.158], [4.107, 6.745, 19.561], [3.986, 1.639, 21.677], [5.742, 8.302, 22.15], [0.058, 5.353, 18.371], [3.992, 0.385, 23.26], [3.994, 9.418, 21.866], [7.296, 10.478, 18.452], [5.704, 9.12, 18.234], [0.489, 4.165, 21.867], [3.561, 1.956, 13.049], [2.605, 3.451, 11.511], [9.229, 4.47, 16.5], [7.586, 8.61, 16.11], [0.404, 2.254, 12.18], [2.356, 9.656, 14.832], [2.737, 9.986, 16.324], [7.282, 1.177, 16.224], [5.241, 5.385, 18.794], [10.375, 8.064, 15.078], [0.292, 0.172, 17.782], [9.268, 2.181, 15.594], [4.021, 4.181, 14.188], [4.022, 6.319, 13.25], [3.226, 10.402, 13.858], [7.881, 7.718, 14.972], [2.268, 8.147, 14.601], [6.312, 3.918, 14.201], [7.007, 4.795, 16.322]]}, "structure_after_r2SCAN": {"cell_angstrom": [10.5, 10.5, 29.0], "elements": "O O O Si O Si O Si O O O Si Si O Si O Si O O Si O O O Si Si O O O Si Si O Si O Si O Si O Si O Si O O Si O Si O O O O Si O O O O O O O O O O Si O Si O Si O O O O O Si O O O O O Hf O Hf Hf Hf Hf O O O O Hf O O Hf O O Hf O O Hf O O Hf O O O Hf O O O O Hf O Hf Hf O O O Hf O Hf O Hf O Hf O O Hf O O O O O O O O O O Hf Hf O Hf O Hf O O Hf O Ca O Ca P O P O Ca O Ca O O O Ca O O O Ca O", "tags": "0001011001011100000101101101110001101010100110110100101011000011010100011111211122112121222222122211211121212212221112121112222121121121221221121111111111111111111", "positions_angstrom": [[5.747, 2.725, 7.659], [1.735, 3.892, 5.69], [0.318, 4.396, 7.837], [6.178, 3.159, 9.166], [6.294, 5.914, 7.519], [3.542, 4.572, 10.438], [0.269, 4.14, 10.29], [0.259, 4.372, 6.21], [9.318, 0.576, 5.429], [8.514, 5.755, 12.33], [5.131, 6.697, 5.423], [9.894, 8.856, 11.407], [1.031, 4.971, 9.127], [2.574, 4.546, 9.143], [8.843, 1.992, 6.089], [10.344, 5.91, 5.806], [7.461, 5.685, 8.621], [9.013, 8.357, 6.069], [1.593, 8.544, 7.793], [6.833, 9.017, 10.99], [6.5, 4.325, 5.468], [5.75, 8.956, 9.76], [9.996, 10.259, 12.241], [5.953, 2.95, 6.07], [1.561, 8.076, 9.341], [6.559, 7.814, 12.043], [3.918, 0.04, 8.656], [0.61, 4.995, 12.631], [9.942, 6.085, 13.042], [4.3, 8.956, 9.01], [9.634, 3.344, 5.599], [9.035, 6.769, 6.271], [1.346, 0.962, 8.461], [9.806, 1.253, 11.625], [6.593, 1.916, 10.104], [6.416, 5.857, 5.89], [0.526, 8.897, 10.265], [2.049, 9.017, 6.31], [8.387, 1.873, 12.08], [10.226, 0.905, 8.492], [7.228, 6.358, 10.061], [4.352, 7.884, 7.762], [3.193, 3.701, 6.418], [0.983, 6.565, 9.352], [7.081, 6.288, 11.691], [0.735, 9.336, 5.453], [3.052, 8.412, 9.913], [5.98, 5.391, 12.355], [9.304, 1.963, 7.658], [6.839, 1.521, 11.67], [8.743, 6.346, 7.843], [9.842, 10.011, 7.765], [10.02, 6.075, 14.634], [4.4, 3.028, 5.505], [8.438, 8.825, 10.666], [3.531, 5.275, 6.899], [4.93, 3.872, 9.943], [5.915, 2.24, 12.743], [7.236, 1.981, 5.754], [2.794, 10.474, 6.418], [9.833, 9.723, 6.165], [7.792, 6.409, 5.315], [0.979, 3.749, 11.677], [3.561, 5.96, 11.143], [3.943, 6.858, 6.526], [9.806, 1.083, 10.026], [7.516, 4.09, 8.938], [10.24, 7.649, 12.487], [2.828, 7.73, 5.712], [3.059, 2.506, 7.541], [2.815, 0.906, 7.77], [6.637, 10.416, 11.746], [9.601, 0.674, 19.577], [2.503, 8.573, 19.705], [4.715, 0.497, 18.231], [0.855, 8.532, 17.613], [0.779, 6.04, 22.986], [3.993, 3.461, 17.784], [0.652, 1.622, 15.792], [0.707, 1.91, 19.25], [2.53, 8.704, 21.881], [7.777, 6.041, 22.986], [0.916, 2.998, 17.444], [2.367, 3.28, 19.754], [7.779, 7.293, 21.402], [2.268, 2.398, 14.906], [9.528, 8.704, 21.884], [6.036, 2.887, 19.619], [7.776, 4.569, 21.598], [6.025, 3.453, 21.888], [0.777, 9.819, 21.598], [9.526, 4.893, 23.413], [7.779, 0.788, 22.992], [7.776, 2.042, 21.41], [6.53, 9.77, 15.847], [0.778, 0.787, 22.992], [6.032, 10.141, 23.414], [2.528, 4.891, 23.416], [2.041, 4.632, 18.094], [2.46, 0.8, 19.265], [7.78, 9.822, 21.595], [5.894, 8.582, 19.713], [7.975, 2.032, 19.357], [9.601, 3.193, 19.765], [6.023, 2.085, 23.364], [7.882, 3.094, 17.663], [2.526, 7.333, 23.354], [0.836, 7.278, 19.256], [6.028, 7.336, 23.356], [4.276, 6.04, 22.984], [6.203, 4.199, 17.45], [4.274, 4.567, 21.596], [9.526, 10.139, 23.416], [9.529, 2.083, 23.364], [2.597, 9.741, 17.981], [9.69, 8.433, 19.673], [3.623, 3.612, 15.635], [2.525, 2.081, 23.367], [9.489, 9.739, 18.19], [6.025, 4.895, 23.41], [4.118, 2.103, 19.277], [7.863, 8.369, 17.332], [2.628, 6.096, 19.312], [2.526, 3.45, 21.891], [0.777, 7.292, 21.401], [4.278, 7.293, 21.401], [2.53, 10.138, 23.411], [5.615, 2.933, 15.885], [9.53, 7.334, 23.358], [9.055, 10.01, 16.023], [1.051, 10.379, 14.66], [0.778, 2.04, 21.409], [2.639, 5.167, 16.317], [4.223, 8.382, 17.699], [9.526, 3.452, 21.89], [4.397, 7.121, 19.303], [4.275, 2.041, 21.409], [6.03, 8.704, 21.882], [0.305, 5.701, 18.155], [4.28, 0.788, 22.992], [4.282, 9.82, 21.598], [7.55, 10.86, 18.214], [5.957, 9.494, 17.964], [0.778, 4.567, 21.599], [3.694, 2.081, 12.906], [2.612, 3.532, 11.468], [9.398, 4.671, 16.419], [7.861, 8.971, 15.866], [0.461, 2.279, 12.159], [2.544, 9.828, 14.593], [3.033, 10.201, 16.036], [7.495, 1.499, 15.959], [5.502, 5.74, 18.567], [10.635, 8.219, 15.013], [0.586, 0.502, 17.551], [9.493, 2.457, 15.361], [4.191, 4.361, 13.981], [4.08, 6.495, 13.123], [3.363, 10.5, 13.532], [8.168, 8.072, 14.742], [2.427, 8.313, 14.409], [6.497, 4.115, 14.012], [7.166, 5.114, 16.072]]}, "run_times": ["melt and quench of 2 cells with the learned potential PET-MAD, 64 runs (163 atoms): 2,156 to 5,299 s each on 4 vCPUs (AMD EPYC, Intel Xeon).", "r²SCAN relaxation, 128 runs (163 atoms): 114 to 1,486 s each on 16 vCPUs (AMD EPYC, Intel Xeon).", "HSE06 single point, 4 runs (163 atoms): 415 to 686 s each on 16 vCPUs (AMD EPYC, Intel Xeon)."]}